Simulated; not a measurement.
{"formula": "Sc3Co8Ga", "space_group": "R3m", "property": "orbital make-up of the electronic states", "method": {"name": "r²SCAN, with Löwdin's projections of the states", "program": "our DFT code", "known_error": "In our tests on 61 crystals, our DFT code and VASP agreed within 0.05 eV on a centre and 1 point on a share nine times in ten, but another choice of orbitals often changes a share by 10 to 60% of itself, and typically moves a centre by 0.1 eV, or by 0.3 for an early metal's d and 0.7 for a metal's p."}, "notes": ["Our DFT code projects the states on free atoms' orbitals, made orthogonal by Löwdin's method, and our own script averages over energy, so counts and shares are approximate.", "A shell's centre is the mean energy of the middle 80% of its filled states, over all its element's atoms, and its marks are the means around their 10% and 90% points. Its count includes its share of the bonds, so a formally empty shell has one too.", "Energies are from the Fermi level, and states are counted down to −12 eV, or −17 for Sc 3d, Ga 4s and Ga 4p. A shell may have gaps between its marks, so its centre is a mean and needn't be a level. Weight in a distant band can pull a mark far out, and the centre too.", "Densities of states are of both spins, and are converged to about 5%, except beside narrow peaks and in dips. Those at the Fermi level are averaged over about 0.1 eV, so beside a steep edge they take in its tail.", "The rest of the states lies in shells that aren't named, such as most elements' outer s, or in no orbital, as between the atoms. Most metals' empty p shells aren't projected on, so their neighbours' counts and shares take in part of that weight.", "The d shell of Sc is wide enough to take in part of the neighbours' states, so its weight in the filled states and at the Fermi level can be too high.", "The remaining notes are on the crystal's structure and ground state.", "r²SCAN puts the magnetic metals Cr, Fe and Co too low in energy beside many of their compounds, so one that has been made can seem unstable, most of all where that element is among its competing phases.", "r²SCAN can give a metal moments that are too large, or that the real one lacks, and can choose the wrong order."], "values": {"filled_shells": {"Sc 3d": {"electrons_per_atom": 2.0, "centre_eV": -2.31, "lower_mark_eV": -4.8, "upper_mark_eV": -0.5}, "Co 3d": {"electrons_per_atom": 7.8, "centre_eV": -2.67, "lower_mark_eV": -4.4, "upper_mark_eV": -1.0}, "Ga 4s": {"electrons_per_atom": 1.3, "centre_eV": -7.18, "lower_mark_eV": -8.9, "upper_mark_eV": -2.6}, "Ga 4p": {"electrons_per_atom": 2.7, "centre_eV": -3.54, "lower_mark_eV": -6.1, "upper_mark_eV": -0.7}}, "states_at_the_fermi_level_per_eV_per_atom": 1.0, "mean_states_per_eV_per_atom_in_ranges_from_the_fermi_level": {"−1.5 to 0 eV": 0.83, "−0.3 to 0 eV": 0.9, "0 to 0.3 eV": 0.94, "0 to 1.5 eV": 0.96}, "shares_at_the_fermi_level_percent": {"Co 3d": 76, "Sc 3d": 11, "Ga 4p": 4, "the rest": 9}, "states_at_the_fermi_level_per_eV_per_atom_of_its_element": {"Sc 3d": 0.44, "Co 3d": 1.14, "Ga 4s": 0.029, "Ga 4p": 0.5}}, "structure": {"cell": {"a": 4.853, "c": 23.635}, "sites": [["Sc", "3a", 0, 0, 0], ["Sc", "3a", 0, 0, 0.1281], ["Sc", "3a", 0, 0, 0.5081], ["Co", "3a", 0, 0, 0.3145], ["Co", "3a", 0, 0, 0.8155], ["Co", "9b", 0.1642, 0.8358, 0.8998], ["Co", "9b", 0.1671, 0.8329, 0.3976], ["Ga", "3a", 0, 0, 0.6307]], "relaxed_in": "r²SCAN", "starting_structure": "a calculated one from the Alexandria database"}, "ground_state": {"method": "r²SCAN", "program": "our DFT code", "energy_above_hull_meV_per_atom": 29, "magnetic_order": "ferromagnetic"}, "notes_on_the_results": {"notes": ["Within 1.5 eV of the Fermi level the density of states, per eV and atom and averaged over about 0.1 eV, is highest (1.35) at −1.45 eV. Within 1.5 eV of the Fermi level it is lowest (0.56) at +0.45 eV."]}, "run_times": {"this_property": ["Our DFT code, r²SCAN single point with density of states (12 atoms, 9×9×9 k-mesh, 16×16×16 k-mesh for the density of states, spin-polarised): 3.7 min on 16 vCPUs (AMD EPYC)."]}}